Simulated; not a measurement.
{"formula": "CdMn2(P2O7)2", "space_group": "P-1", "property": "electric field gradients and quadrupole couplings", "method": {"name": "r²SCAN+U (U = 1.7 eV on Mn)", "program": "dft", "known_error": "In our tests on 74 crystals, none a known magnet or with a U, 83 quadrupole couplings lay typically 10% from the measured ones, but small ones can be far off, and in four salts with nearly degenerate d orbitals Fe's Mössbauer splittings were mostly 1.6 to 3 times too large."}, "notes": ["The gradients are for atoms at rest. Vzz is the tensor's principal value of largest size. A coupling is the size of eQVzz/h, for the isotope's tabulated quadrupole moment Q (Stone, IAEA, INDC(NDS)-0833, 2021). A site's number counts its element's sites in the structure's order.", "The gradients are those of the magnetic state, whose order, uneven filling of the orbitals or slight distortion can give a site a gradient or an asymmetry that the structure's symmetry forbids. Where it makes a site's atoms differ, the largest is given. An NQR line leaves out the hyperfine field of that order, which would split it.", "The remaining notes are on the crystal's structure and ground state.", "In our tests on oxides, the gap in r²SCAN with a U missed measured ones by 0.5 eV on average, and was about as often too wide as too narrow.", "r²SCAN+U can choose the wrong magnetic order, or give one to a crystal that really has none."], "caution": "Some of these results are doubtful; see the notes after them.", "structure": {"cell": {"a": 4.757, "b": 7.078, "c": 7.863, "alpha": 85.93, "beta": 85.97, "gamma": 70.81}, "sites": [["Cd", "1a", 0, 0, 0], ["Mn", "1b", 0, 0, 0.5], ["Mn", "1e", 0.5, 0.5, 0], ["P", "2i", 0.0336, 0.3818, 0.2434], ["P", "2i", 0.4027, 0.2044, 0.7247], ["O", "2i", 0.0875, 0.2125, 0.375], ["O", "2i", 0.1, 0.6617, 0.9166], ["O", "2i", 0.2027, 0.0737, 0.7414], ["O", "2i", 0.1989, 0.4298, 0.6747], ["O", "2i", 0.3224, 0.427, 0.2017], ["O", "2i", 0.3778, 0.832, 0.4278], ["O", "2i", 0.4612, 0.7908, 0.1057]], "relaxed_in": "r²SCAN+U (U = 1.7 eV on Mn)", "starting_structure": "a guess, made by putting other elements into another crystal's structure, and relaxing or resizing it with learned potentials"}, "values": {"sites": {"Cd": {"Vzz_1e21_V_per_m2": 9.78, "asymmetry": 0.55}, "Mn1": {"Vzz_1e21_V_per_m2": -1.17, "asymmetry": 0.88, "Vzz_axis": "at 67° to its shortest bond (to O)", "isotope": "55Mn", "quadrupole_coupling_size_MHz": 9.37, "highest_NQR_line_MHz": 2.53}, "Mn2": {"Vzz_1e21_V_per_m2": -2.68, "asymmetry": 0.1, "Vzz_axis": "at 87° to its shortest bond (to O)", "isotope": "55Mn", "quadrupole_coupling_size_MHz": 21.4, "highest_NQR_line_MHz": 6.41}, "P1": {"Vzz_1e21_V_per_m2": 3.86, "asymmetry": 0.58}, "P2": {"Vzz_1e21_V_per_m2": 5.92, "asymmetry": 0.23}, "O1": {"Vzz_1e21_V_per_m2": 11.1, "asymmetry": 0.15, "isotope": "17O", "quadrupole_coupling_size_MHz": 6.84, "highest_NQR_line_MHz": 2.04}, "O2": {"Vzz_1e21_V_per_m2": 8.76, "asymmetry": 0.97, "isotope": "17O", "quadrupole_coupling_size_MHz": 5.42, "highest_NQR_line_MHz": 1.44}, "O3": {"Vzz_1e21_V_per_m2": 8.78, "asymmetry": 0.58, "isotope": "17O", "quadrupole_coupling_size_MHz": 5.43, "highest_NQR_line_MHz": 1.54}, "O4": {"Vzz_1e21_V_per_m2": 14.1, "asymmetry": 0.33, "isotope": "17O", "quadrupole_coupling_size_MHz": 8.72, "highest_NQR_line_MHz": 2.56}, "O5": {"Vzz_1e21_V_per_m2": 10.2, "asymmetry": 0.43, "isotope": "17O", "quadrupole_coupling_size_MHz": 6.32, "highest_NQR_line_MHz": 1.84}, "O6": {"Vzz_1e21_V_per_m2": 11.0, "asymmetry": 0.31, "isotope": "17O", "quadrupole_coupling_size_MHz": 6.79, "highest_NQR_line_MHz": 2.0}, "O7": {"Vzz_1e21_V_per_m2": 8.49, "asymmetry": 0.81, "isotope": "17O", "quadrupole_coupling_size_MHz": 5.26, "highest_NQR_line_MHz": 1.43}}}, "ground_state": {"method": "r²SCAN+U", "program": "dft", "energy_above_hull_meV_per_atom": 0, "magnetic_order": "antiferromagnetic"}, "notes_on_the_results": {"notes": ["By Löwdin's projections, Mn1's d orbitals hold 4.92 electrons, and dxy + dx²−y² − (dxz + dyz)/2 − dz² is −0.18, with z along the axis of Vzz; Mn2's d orbitals hold 4.94 electrons, and dxy + dx²−y² − (dxz + dyz)/2 − dz² is −0.36, with z along the axis of Vzz. These counts move charge from anions to cations, so they compare only between sites with like neighbours, and to about 0.03 electron. A positive imbalance makes Vzz more positive, but uneven p orbitals, which aren't counted, often outweigh it.", "Where the asymmetry is near 1, Vzz's sign and axis say little.", "The remaining notes are on the crystal's structure and ground state.", "The electrons with a U may settle in several states, and this is the lowest that a search found in this cell."]}, "run_times": {"this_property": ["r²SCAN+U single point with electric field gradients (42 atoms, 96 k-points, spin-polarised): 2.6 min on 16 vCPUs (Intel Xeon).", "r²SCAN+U single point (42 atoms, 96 k-points, spin-polarised): 5.8 min on 16 vCPUs (Intel Xeon).", "Together these used 2.2 vCPU-hours."]}}